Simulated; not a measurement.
{"formula": "K2TiO3", "space_group": "Cmcm", "property": "large polarons", "method": {"name": "r²SCAN, by Fröhlich's model and Feynman's solution of it, from the band masses, the Born charges and the vibrations at Γ", "program": "dft", "known_error": "In our tests on six simple semiconductors and halides, the electrons' coupling lay within 20% of the value that follows from measurements in five (listed by Devreese, arXiv:cond-mat/0004497) and was half of it in CuCl (whose measured phonon we took from memory), and holes, edges of d or f bands and compounds of Pb, Bi or Po weren't tested."}, "notes": ["Masses are in electron masses, at the polar phonons' energy from each band edge, and α is the Fröhlich coupling. The model leaves out short-range forces, which can trap a carrier whatever its α.", "Here k is in the reciprocal vectors of the cell that is given.", "The remaining notes are on the crystal's structure and ground state.", "In a wide-gap oxide of Ti, V, Nb, Ta, Mo or W, the gap in r²SCAN is typically 0 to 15% below the measured edge of absorption, by our tests."], "structure": {"cell": {"a": 10.029, "b": 6.955, "c": 5.446}, "sites": [["K", "8g", 0.1624, 0.1482, 0.25], ["Ti", "4c", 0, 0.5852, 0.25], ["O", "4c", 0, 0.8379, 0.25], ["O", "8e", 0.3737, 0, 0]], "relaxed_in": "r²SCAN", "starting_structure": "a calculated one from the Materials Project"}, "values": {"electron_frohlich_coupling": 6.1, "electron_polaron_binding_meV": null, "electron_polaron_mass_m_e": null, "hole_frohlich_coupling": 6.56, "hole_polaron_binding_meV": null, "hole_polaron_mass_m_e": null, "mean_longitudinal_polar_phonon_meV": 47}, "ground_state": {"method": "r²SCAN", "program": "dft", "energy_above_hull_meV_per_atom": 0, "magnetic_order": "none"}, "notes_on_the_results": {"notes": ["ε∞ is 3.12 and ε₀ is 12.8, and 1/ε∞ − 1/ε₀, as a mean over directions, is 0.230. The longitudinal polar modes that screen most lie between 9 and 101 meV. One mean stands for them only roughly.", "Electrons, at the zone-boundary point k = (1, 0, 0): the conductivity mass is 1.9, and α uses ⟨√m⟩² = 2.1. Summed over the polar modes, α is 6.10, and with a mean phonon of 46 meV the length √(ħ/2mω) is 6.2 Å. The polaron is bound by 317 meV, and its mass is 34. With the band's anisotropy, the coupling is taken to add to the polaron's mass as α = 7.27 would in a round band. By direction and band, the masses run from about 1.0 to 4.9 or more, so one mass stands for them only roughly. The polaron's binding and mass count as no value, since so strongly coupled a carrier may well trap itself and hop, which a large polaron's model doesn't describe. Another valley at Γ, 0.14 eV further from the gap, is left out.", "Holes, at the zone-boundary point k = (1, 0, 0): the conductivity mass is 2.0, and α uses ⟨√m⟩² = 2.4. Summed over the polar modes, α is 6.56, and with a mean phonon of 46 meV the length √(ħ/2mω) is 5.8 Å. The polaron is bound by 346 meV, and its mass is 100. With the band's anisotropy, the coupling is taken to add to the polaron's mass as α = 8.66 would in a round band. By direction and band, the masses run from about 0.88 to 9.3 or more, so one mass stands for them only roughly. The polaron's binding and mass count as no value, since so strongly coupled a carrier may well trap itself and hop, which a large polaron's model doesn't describe. At 0.63 Å⁻¹ from this edge the band is still within 0.03 eV of it, where even the heaviest fitted mass would put it 0.16 eV away. So the band is flatter along that way than the model takes it to be, or has another valley there, and these carriers' values are rough."]}, "run_times": {"this_property": ["r²SCAN DFPT Γ-point phonons, permittivity and Born charges with their ground state (12 atoms, 75 k-points, further k-points of its own for the field's response): 27 s on 16 vCPUs (AMD EPYC).", "r²SCAN single point with band energies, 5 runs (12 atoms, 75 k-points): from 4 s (bands at 4 k-points) to 8 s (bands at 56 k-points) on 4 vCPUs (AMD EPYC), summing to 26 s.", "Together these used 8.9 vCPU-minutes."]}}